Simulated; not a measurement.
{"material": "amorphous Hf₆₃Sc₃₂La₅ oxide", "family": "amorphous high-κ oxides", "design": {"base": "Hf", "second": "Sc", "second_percent": 32, "third": "La", "third_percent": 5, "fourth": null, "fourth_percent": 0, "nitrogen": 0}, "nominal_atomic_percent": {"Hf": 22.38, "La": 1.78, "O": 64.48, "Sc": 11.37}, "method": "One cell of this glass, which learned potentials quenched from the melt and DFT then relaxed. One cell's values scatter about the glass's. Springs kept the hot anions from pairing. So fast a quench leaves more disorder than a real glass has, and the composition may really crystallise or unmix. VASP then calculated the cells in r²SCAN+rVV10 at one k-point, without spin. A cell counts as relaxed if no force is over 0.15 eV/Å. A learned potential proposes how the ions follow a strain or a field, and directions in which it slides are pinned. That can leave one cell's modulus a fifth too high. The moduli are Voigt's averages, an upper bound. Neighbours are counted within 1.32 times the cation's usual distance to its three nearest anions, and their means are over the cations. The mean bond length averages each kind of bond's median. The formation energy is from the elements' crystals and molecules, whose runs had their own cutoff and k-meshes, with no correction. The electrons' responses are plain r²SCAN's. The spectrum is of independent electrons on a finer mesh, with the empty bands raised by HSE06's shift. Tauc's line is fitted where α is 30,000 to 200,000 per cm, and no gap is given where it ends well below the cells' lowest transitions. The index is at 633 nm, from ε∞ in a finite field, with that spectrum's dispersion.", "check_against_measurements": {"summary": "Against measurements on dense films and bulk glasses of oxides and oxynitrides, this method's mean error, and its root-mean-square error in a change, were: density 1% low and 5% (45 cases); Young's modulus 18% low and 21% (29 cases); index 1% high and 3% (34 cases); dielectric constant κ 3% low and 37% (76 cases); Tauc gap 13% low and 23% (31 cases, and 1 with no value). Over amorphous materials of all sorts, they were 1% high and 2% for 50 bond lengths, and 1% high and 13% for 53 coordination numbers. No formation energy or thermal conductivity was compared.", "properties": {"density": {"bar": "met", "least_change_taken_as_resolved": "12%"}, "Young's modulus": {"bar": "missed, with an error in a change of 21% (23% among films), against a bar of 11% and 64% for predicting no change", "least_change_taken_as_resolved": "26%"}, "refractive index": {"bar": "missed, with an error in a change of 4.1% among films, against a bar of 3.5% and 19% for predicting no change", "least_change_taken_as_resolved": "7%"}, "dielectric constant κ": {"bar": "missed, with an error in a change of 37% (45% among films), against a bar of 15% and 90% for predicting no change", "least_change_taken_as_resolved": "57%"}, "Tauc gap": {"bar": "missed, with an error in a change of 23%, against a bar of 9% and 39% for predicting no change", "least_change_taken_as_resolved": "26%"}, "mean bond length": {"bar": "missed, with an error in a change of 2.7% among films, against a bar of 2% and 22% for predicting no change", "least_change_taken_as_resolved": "4%"}, "mean coordination number": {"bar": "missed, with an error in a change of 13% (15% among films), against a bar of 10% and 69% for predicting no change", "least_change_taken_as_resolved": "17%"}}}, "atoms_in_the_cell": {"Hf": 23, "La": 2, "O": 67, "Sc": 12}, "density_g_per_cm3": 7.61, "youngs_modulus_gpa": 120.643, "mean_coordination": 6.324, "mean_bond_length_angstrom": 2.131, "formation_energy_ev_per_atom": -3.738, "static_dielectric_constant": 20.74, "refractive_index": 2.087, "tauc_gap_ev": 5.335, "bulk_modulus_gpa": 117.769, "shear_modulus_gpa": 45.379, "electronic_dielectric_constant": 4.224, "hse06_gap_between_levels_at_gamma_ev": 4.924, "failures": [], "structure_from_the_learned_potential": {"cubic_cell_side_angstrom": 10.967, "positions_angstrom": {"Hf": [[4.567, 4.116, 10.159], [7.479, 4.36, 0.833], [6.731, 7.399, 2.538], [4.516, 4.768, 4.356], [6.456, 10.606, 3.313], [8.923, 1.842, 2.401], [9.503, 4.739, 7.972], [3.531, 6.663, 1.981], [1.04, 7.536, 7.305], [6.971, 6.545, 9.316], [4.865, 1.403, 6.085], [9.444, 8.965, 8.28], [9.67, 9.367, 2.289], [1.844, 6.047, 10.045], [9.868, 6.459, 10.874], [7.764, 1.633, 7.744], [3.21, 0.702, 9.265], [4.074, 7.174, 7.631], [2.402, 4.147, 6.939], [9.607, 6.864, 5.246], [0.914, 0.426, 3.561], [9.505, 0.953, 10.311], [6.14, 1.414, 10.699]], "La": [[4.185, 2.017, 2.39], [1.147, 4.119, 2.478]], "O": [[3.448, 5.443, 0.23], [0.683, 6.947, 5.421], [4.889, 5.442, 8.555], [6.198, 0.352, 7.176], [0.563, 5.546, 0.661], [8.584, 7.672, 9.767], [8.918, 2.03, 5.944], [9.828, 0.051, 3.606], [2.4, 7.773, 0.587], [2.497, 10.288, 10.436], [7.349, 1.548, 3.523], [10.194, 7.913, 3.575], [5.782, 0.455, 1.506], [10.296, 10.142, 9.851], [3.466, 4.337, 2.641], [4.656, 2.791, 4.521], [10.894, 5.087, 9.36], [3.313, 8.133, 3.457], [8.122, 6.327, 1.412], [3.976, 2.911, 7.193], [3.936, 5.475, 6.143], [6.209, 2.849, 9.057], [5.425, 7.941, 9.229], [7.49, 5.362, 7.755], [1.724, 3.789, 5.106], [3.54, 0.166, 7.211], [10.512, 2.567, 3.446], [2.465, 3.986, 9.36], [6.57, 2.611, 6.36], [7.513, 8.498, 7.756], [2.917, 7.8, 9.122], [5.007, 10.64, 9.809], [1.988, 1.715, 2.578], [0.387, 0.992, 5.579], [9.976, 6.756, 7.393], [6.077, 5.489, 10.778], [8.193, 3.827, 2.689], [9.275, 8.756, 6.003], [9.384, 4.697, 5.661], [7.751, 7.071, 4.399], [8.997, 10.913, 7.625], [10.266, 8.189, 0.854], [9.27, 0.204, 1.184], [9.299, 2.662, 8.722], [4.721, 0.174, 4.396], [5.234, 8.552, 6.616], [1.972, 10.135, 4.757], [10.937, 2.174, 0.004], [5.789, 8.761, 3.976], [0.377, 3.698, 7.334], [6.34, 4.786, 5.191], [1.749, 6.283, 2.926], [7.52, 10.403, 5.012], [0.409, 9.43, 7.469], [2.132, 5.94, 7.858], [4.027, 2.052, 10.502], [5.697, 3.27, 0.833], [2.745, 8.223, 6.438], [8.515, 5.039, 10.119], [7.645, 9.237, 2.275], [5.11, 7.937, 1.221], [5.296, 6.049, 3.001], [8.07, 2.328, 0.484], [1.465, 1.289, 8.456], [0.361, 7.564, 9.557], [0.802, 9.822, 2.248], [7.547, 0.477, 9.58]], "Sc": [[5.797, 4.296, 7.143], [6.071, 9.725, 8.318], [4.049, 8.766, 10.637], [1.557, 10.866, 6.751], [1.316, 8.01, 3.752], [0.647, 3.006, 9.335], [7.112, 8.562, 5.646], [7.745, 3.449, 4.762], [3.942, 9.202, 4.96], [10.773, 2.983, 5.501], [0.89, 9.118, 10.936], [9.341, 10.91, 5.624]]}}, "structure_relaxed_by_dft": {"cubic_cell_side_angstrom": 10.937, "positions_angstrom": {"Hf": [[4.559, 4.106, 10.125], [7.469, 4.333, 0.804], [6.709, 7.366, 2.526], [4.448, 4.76, 4.335], [6.441, 10.558, 3.305], [8.904, 1.83, 2.383], [9.478, 4.732, 7.965], [3.525, 6.66, 1.957], [1.04, 7.513, 7.309], [6.942, 6.533, 9.27], [4.852, 1.401, 6.074], [9.42, 8.915, 8.273], [9.647, 9.344, 2.289], [1.833, 6.048, 10.027], [9.828, 6.446, 10.864], [7.745, 1.631, 7.718], [3.211, 0.72, 9.227], [4.058, 7.168, 7.604], [2.397, 4.13, 6.952], [9.575, 6.838, 5.242], [0.904, 0.438, 3.541], [9.474, 0.944, 10.278], [6.118, 1.405, 10.668]], "La": [[4.206, 2.0, 2.395], [1.162, 4.072, 2.435]], "O": [[3.447, 5.45, 0.217], [0.669, 6.879, 5.434], [4.901, 5.45, 8.532], [6.176, 0.364, 7.174], [0.572, 5.546, 0.682], [8.549, 7.662, 9.769], [8.894, 2.016, 5.931], [9.787, 0.055, 3.595], [2.392, 7.757, 0.56], [2.49, 10.284, 10.403], [7.321, 1.535, 3.503], [10.191, 7.906, 3.592], [5.775, 0.428, 1.494], [10.283, 10.114, 9.816], [3.474, 4.282, 2.598], [4.617, 2.794, 4.54], [10.874, 5.079, 9.352], [3.294, 8.182, 3.38], [8.127, 6.287, 1.401], [3.97, 2.888, 7.223], [3.925, 5.452, 6.153], [6.197, 2.846, 9.042], [5.392, 7.933, 9.21], [7.469, 5.342, 7.707], [1.748, 3.763, 5.104], [3.522, 0.168, 7.176], [10.509, 2.541, 3.434], [2.462, 3.974, 9.342], [6.555, 2.616, 6.339], [7.483, 8.412, 7.742], [2.873, 7.84, 9.047], [4.991, 10.627, 9.762], [2.003, 1.696, 2.541], [0.376, 0.993, 5.563], [9.941, 6.738, 7.396], [6.068, 5.475, 10.752], [8.192, 3.813, 2.671], [9.229, 8.718, 5.992], [9.348, 4.673, 5.638], [7.734, 7.036, 4.367], [8.937, 10.853, 7.606], [10.248, 8.16, 0.864], [9.211, 0.184, 1.172], [9.293, 2.639, 8.711], [4.72, 0.178, 4.378], [5.21, 8.556, 6.6], [1.961, 10.122, 4.741], [10.895, 2.186, 0.048], [5.767, 8.714, 3.961], [0.366, 3.705, 7.321], [6.293, 4.769, 5.138], [1.803, 6.237, 2.977], [7.488, 10.364, 5.013], [0.384, 9.402, 7.415], [2.14, 5.924, 7.861], [4.013, 2.053, 10.487], [5.69, 3.255, 0.832], [2.725, 8.161, 6.358], [8.488, 5.025, 10.049], [7.631, 9.19, 2.277], [5.109, 7.927, 1.204], [5.261, 6.041, 2.997], [8.052, 2.318, 0.468], [1.451, 1.303, 8.429], [0.352, 7.557, 9.529], [0.792, 9.83, 2.206], [7.53, 0.466, 9.558]], "Sc": [[5.778, 4.304, 7.094], [6.082, 9.7, 8.301], [4.038, 8.766, 10.599], [1.538, 10.849, 6.739], [1.329, 7.959, 3.804], [0.634, 3.008, 9.333], [7.08, 8.517, 5.633], [7.725, 3.446, 4.74], [3.924, 9.191, 4.93], [10.75, 2.976, 5.491], [0.89, 9.125, 10.928], [9.313, 10.859, 5.618]]}}, "run_times": ["melt and quench on the learned potential PET-MAD-S 1.6 (with VASP's single points, to correct its pressure), 6 runs (96 to 104 atoms): 6,813 to 11,972 s each on 4 vCPUs (AMD EPYC).", "r²SCAN+rVV10 relaxation in VASP, 6 runs (96 to 104 atoms): 769 to 1,343 s each on 16 vCPUs (AMD EPYC, Intel Xeon).", "r²SCAN response to a field in VASP, 4 runs (99 to 104 atoms): 1,399 to 4,602 s each on 16 vCPUs (AMD EPYC, Intel Xeon).", "r²SCAN+rVV10 force constants in VASP, 4 runs (99 to 104 atoms): 1,242 to 1,693 s each on 16 vCPUs (AMD EPYC).", "r²SCAN+rVV10 elastic constants in VASP, 5 runs (96 to 104 atoms): 1,011 to 1,949 s each on 16 vCPUs (AMD EPYC, Intel Xeon).", "HSE06 levels in VASP, 4 runs (99 to 104 atoms): 434 to 542 s each on 16 vCPUs (AMD EPYC).", "r²SCAN optical spectrum in VASP, 4 runs (99 to 104 atoms): 673 to 1,267 s each on 16 vCPUs (AMD EPYC, Intel Xeon).", "r²SCAN+rVV10 elastic constants in VASP, with no result: 2,021 s on 16 vCPUs (AMD EPYC)."]}